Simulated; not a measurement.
{"formula": "SrGeAs2", "space_group": "I-42d", "property": "Bader charges", "method": {"name": "r²SCAN+rVV10, with Bader's analysis of the density", "program": "our DFT code", "known_error": "In our tests on over 100 crystals, our DFT code's and VASP's mean charges of an element differed by 0.01 e in the median, and by about 0.3 e at most, in perchlorates, where our DFT code's match a calculation with all the electrons."}, "notes": ["A Bader charge is not an oxidation state: in a salt it's usually smaller, and in an alloy it also counts how the atoms share the space.", "Our own script averages the atoms' charges, and gives any maximum of the density on a bond between two like atoms of a non-metal or metalloid to those atoms."], "caution": "The crystal's structure or ground state is in some doubt; see the notes after the results.", "structure": {"cell": {"a": 7.201, "c": 8.122}, "sites": [["Sr", "4a", 0, 0, 0], ["Ge", "4b", 0, 0, 0.5], ["As", "8d", 0.3276, 0.25, 0.125]], "relaxed_in": "r²SCAN+rVV10", "starting_structure": "a calculated one from the Alexandria database"}, "values": {"mean_charges_e": {"Sr": 1.46, "Ge": 0.49, "As": -0.98}, "mean_basin_volumes_Å3": {"Sr": 20.9, "Ge": 18.6, "As": 32.9}}, "ground_state": {"method": "r²SCAN+rVV10", "program": "our DFT code", "energy_above_hull_meV_per_atom": 75, "magnetic_order": "none"}, "notes_on_the_results": {"notes": ["The remaining notes are on the crystal's structure and ground state.", "In r²SCAN+rVV10, a gap as narrow as this crystal's is often half the real one, or less."]}, "run_times": {"this_property": ["Our DFT code, r²SCAN+rVV10 single point with Bader charges (8 atoms, 192 k-points): 45 s on 4 vCPUs (Intel Xeon)."]}}